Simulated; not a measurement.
{"formula": "NaGa(NH2)4", "space_group": "P2_1/c", "property": "surface energy and band edges", "of": {"face": "(1 1 0)", "termination": "H (out of NaH), with half a plane of H at 0.42 Å, Na at 0.68 Å, half a plane of H at 0.82 Å, N2H at 0.95 Å, 2 H at 1.10 Å, Na (out of NaH) at 1.23 Å and H at 1.46 Å beneath it as cut"}, "method": {"name": "r²SCAN+rVV10 on a slab", "program": "dft"}, "notes": ["The cut isn't flat, but goes round some atoms.", "The cut breaks 3.3 Na–N (2.38 to 2.39 Å) bonds per nm², for the two new faces together.", "The slab is bare and stoichiometric. A learned potential (PET-OMat) chose its cut and starting positions, from which r²SCAN+rVV10 relaxed it, with its middle held.", "The remaining notes are on the crystal's structure and ground state.", "The gap in r²SCAN+rVV10 is typically 20 to 30% too narrow, by our tests."], "caution": "Some of these results are doubtful; see the notes after them.", "values": {"surface_energy_J_per_m2": null, "ionisation_energy_eV": null, "electron_affinity_eV": null}, "structure": {"cell": {"a": 7.211, "b": 5.69, "c": 13.078, "beta": 94.91}, "sites": [["Na", "4e", 0.1888, 0.3241, 0.1725], ["Ga", "4e", 0.2776, 0.6597, 0.3568], ["N", "4e", 0.0834, 0.7581, 0.4402], ["N", "4e", 0.2294, 0.7456, 0.2154], ["N", "4e", 0.2508, 0.177, 0.8555], ["N", "4e", 0.5266, 0.7521, 0.403], ["H", "4e", 0.1117, 0.5757, 0.9657], ["H", "4e", 0.0967, 0.6602, 0.5056], ["H", "4e", 0.191, 0.2366, 0.918], ["H", "4e", 0.0984, 0.6931, 0.6962], ["H", "4e", 0.3181, 0.8692, 0.1918], ["H", "4e", 0.3718, 0.2681, 0.8535], ["H", "4e", 0.53, 0.5729, 0.92], ["H", "4e", 0.4361, 0.1734, 0.0283]], "relaxed_in": "r²SCAN+rVV10", "starting_structure": "a calculated one from the Materials Project", "slab": {"atoms": 168, "thickness_A": 13.4, "surface_cell": {"a": 9.19, "b": 13.08, "gamma": 86.1}}}, "ground_state": {"method": "r²SCAN+rVV10", "program": "dft", "energy_above_hull_meV_per_atom": 1, "magnetic_order": "none"}, "notes_on_the_results": {"notes": ["More than 3.5 Å below the face, neighbouring atoms move 0.5 Å against each other as the slab relaxes, so it may no longer be a piece of this crystal. So its figures are unreliable, and none is given as a value.", "The remaining notes are on the crystal's structure and ground state.", "The crystal's relaxation moved far from the starting structure."], "on_the_method": {"known_error": "None applies, since it gives no value."}}, "run_times": {"this_property": ["The learned potential PET-OMat, first guess at the structure, which DFT may not use (56 atoms): 20 s on 4 vCPUs (AMD EPYC).", "The learned potential PET-OMat, screening and relaxations of candidate slabs, 5 runs: from 12 s (at most 128 atoms) to 18 min (at most 200 atoms, 6 faces) on 16 vCPUs, summing to 48 min.", "r²SCAN+rVV10 relaxation in a fixed cell, 5 runs (cell with vacuum): from 35 s (56 atoms, 9 k-points, 17 steps) to 2.3 min (112 atoms, 6 k-points, 27 steps) on 16 vCPUs (AMD EPYC), summing to 7.8 min.", "r²SCAN+rVV10 single point, 9 runs: from 10 s (56 atoms, 36 k-points) to 37 s (168 atoms, 6 k-points, cell with vacuum) on 16 vCPUs (AMD EPYC), summing to 2.9 min.", "r²SCAN+rVV10 single point with band energies, 3 runs: from 7 s (56 atoms, 18 k-points, bands at 1 k-point) to 69 s (168 atoms, 6 k-points, bands at 17 k-points, cell with vacuum) on 16 vCPUs (AMD EPYC), summing to 85 s.", "HSE06 single point with band energies (56 atoms, 12 k-points, bands at 1 k-point): 19 s on 16 vCPUs (AMD EPYC).", "HSE06 single point (112 atoms, 2 k-points, cell with vacuum): 44 s on 16 vCPUs (AMD EPYC).", "Together these used 16 vCPU-hours.", "These runs were for 4 cuts of its faces together."]}}